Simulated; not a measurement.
{"formula": "C9H13N3O5", "space_group": "P2_1", "property": "electric field gradients and quadrupole couplings", "method": {"name": "r²SCAN+rVV10", "program": "dft", "known_error": "In our tests on 74 crystals, 83 quadrupole couplings of various elements lay typically 10% from the measured ones, and within 25% four times in five, though small ones can be far off."}, "notes": ["The gradients are for atoms at rest. Vzz is the tensor's principal value of largest size. A coupling is the size of eQVzz/h, for the isotope's tabulated quadrupole moment Q (Stone, IAEA, INDC(NDS)-0833, 2021). A site's number counts its element's sites in the structure's order.", "Our tests had no ²H, and no ¹⁴N in a molecule. Where water or a CH₃, NH₃ or NH₄ group turns, a measured coupling is an average, and can be far smaller.", "The remaining notes are on the crystal's structure and ground state.", "In a crystal of molecules, the gap in r²SCAN+rVV10 was typically 35 to 45% narrower than by G₀W₀ in our tests."], "caution": "Some of these results are doubtful; see the notes after them.", "structure": {"cell": {"a": 6.385, "b": 8.266, "c": 9.231, "beta": 94.33}, "sites": [["C", "2a", 0.0357, 0, 0.2169], ["C", "2a", 0.0422, 0.9579, 0.3607], ["C", "2a", 0.1128, 0.3946, 0.5409], ["C", "2a", 0.1449, 0.9245, 0.65], ["C", "2a", 0.2309, 0.8631, 0.7975], ["C", "2a", 0.2913, 0.6514, 0.2051], ["C", "2a", 0.329, 0.9439, 0.5546], ["C", "2a", 0.4018, 0.9811, 0.8599], ["C", "2a", 0.4376, 0.5143, 0.2508], ["H", "2a", -0.0005, 0.9505, 0.9052], ["H", "2a", 0.0939, 0.4936, 0.8645], ["H", "2a", 0.0768, 0.0455, 0.6632], ["H", "2a", 0.1237, 0.7036, 0.0221], ["H", "2a", 0.2121, 0.4944, 0.5071], ["H", "2a", 0.215, 0.3042, 0.5961], ["H", "2a", 0.1893, 0.6756, 0.2931], ["H", "2a", 0.2818, 0.1169, 1.0038], ["H", "2a", 0.3004, 0.7431, 0.7846], ["H", "2a", 0.348, 0.4026, 0.2667], ["H", "2a", 0.3845, 0.7593, 0.1877], ["H", "2a", 0.4143, 0.8287, 0.5462], ["H", "2a", 0.4852, 0.9231, 0.9545], ["O", "2a", -0.0085, 0.8189, 0.5835], ["O", "2a", 0.0709, 0.8456, 0.8938], ["O", "2a", 0.1729, 0.6059, 0.076], ["O", "2a", 0.309, 0.1279, 0.9006], ["O", "2a", 0.4638, 0.0655, 0.611], ["N", "2a", 0.2284, 0.0551, 0.1885], ["N", "2a", 0.242, 0.9904, 0.4112], ["N", "2a", 0.3565, 0.0472, 0.3056]], "relaxed_in": "r²SCAN+rVV10", "starting_structure": "a measured one from the Crystallography Open Database"}, "values": {"sites": {"C1": {"Vzz_1e21_V_per_m2": -1.87, "asymmetry": 0.2}, "C2": {"Vzz_1e21_V_per_m2": -2.49, "asymmetry": 0.04}, "C3": {"Vzz_1e21_V_per_m2": 3.75, "asymmetry": 0.48}, "C4": {"Vzz_1e21_V_per_m2": 3.42, "asymmetry": 0.37}, "C5": {"Vzz_1e21_V_per_m2": 3.35, "asymmetry": 0.26}, "C6": {"Vzz_1e21_V_per_m2": 3.63, "asymmetry": 0.36}, "C7": {"Vzz_1e21_V_per_m2": -3.33, "asymmetry": 0.84}, "C8": {"Vzz_1e21_V_per_m2": 3.0, "asymmetry": 0.27}, "C9": {"Vzz_1e21_V_per_m2": 4.3, "asymmetry": 0.11}, "H1": {"Vzz_1e21_V_per_m2": 3.02, "asymmetry": 0.16, "isotope": "2H", "quadrupole_coupling_size_MHz": 0.209, "highest_NQR_line_MHz": 0.165}, "H2": {"Vzz_1e21_V_per_m2": 2.88, "asymmetry": 0.08, "isotope": "2H", "quadrupole_coupling_size_MHz": 0.199, "highest_NQR_line_MHz": 0.154}, "H3": {"Vzz_1e21_V_per_m2": 2.53, "asymmetry": 0.05, "isotope": "2H", "quadrupole_coupling_size_MHz": 0.175, "highest_NQR_line_MHz": 0.133}, "H4": {"Vzz_1e21_V_per_m2": 3.05, "asymmetry": 0.17, "isotope": "2H", "quadrupole_coupling_size_MHz": 0.211, "highest_NQR_line_MHz": 0.167}, "H5": {"Vzz_1e21_V_per_m2": 2.53, "asymmetry": 0.07, "isotope": "2H", "quadrupole_coupling_size_MHz": 0.175, "highest_NQR_line_MHz": 0.134}, "H6": {"Vzz_1e21_V_per_m2": 2.61, "asymmetry": 0.07, "isotope": "2H", "quadrupole_coupling_size_MHz": 0.181, "highest_NQR_line_MHz": 0.139}, "H7": {"Vzz_1e21_V_per_m2": 2.66, "asymmetry": 0.06, "isotope": "2H", "quadrupole_coupling_size_MHz": 0.184, "highest_NQR_line_MHz": 0.141}, "H8": {"Vzz_1e21_V_per_m2": 3.15, "asymmetry": 0.16, "isotope": "2H", "quadrupole_coupling_size_MHz": 0.218, "highest_NQR_line_MHz": 0.172}, "H9": {"Vzz_1e21_V_per_m2": 2.57, "asymmetry": 0.07, "isotope": "2H", "quadrupole_coupling_size_MHz": 0.178, "highest_NQR_line_MHz": 0.136}, "H10": {"Vzz_1e21_V_per_m2": 2.47, "asymmetry": 0.06, "isotope": "2H", "quadrupole_coupling_size_MHz": 0.171, "highest_NQR_line_MHz": 0.131}, "H11": {"Vzz_1e21_V_per_m2": 2.66, "asymmetry": 0.08, "isotope": "2H", "quadrupole_coupling_size_MHz": 0.184, "highest_NQR_line_MHz": 0.141}, "H12": {"Vzz_1e21_V_per_m2": 2.4, "asymmetry": 0.05, "isotope": "2H", "quadrupole_coupling_size_MHz": 0.166, "highest_NQR_line_MHz": 0.127}, "H13": {"Vzz_1e21_V_per_m2": 2.57, "asymmetry": 0.06, "isotope": "2H", "quadrupole_coupling_size_MHz": 0.178, "highest_NQR_line_MHz": 0.136}, "O1": {"Vzz_1e21_V_per_m2": -19.1, "asymmetry": 0.9, "isotope": "17O", "quadrupole_coupling_size_MHz": 11.8, "highest_NQR_line_MHz": 3.18}, "O2": {"Vzz_1e21_V_per_m2": -16.2, "asymmetry": 0.94, "isotope": "17O", "quadrupole_coupling_size_MHz": 10.0, "highest_NQR_line_MHz": 2.68}, "O3": {"Vzz_1e21_V_per_m2": -15.9, "asymmetry": 0.97, "isotope": "17O", "quadrupole_coupling_size_MHz": 9.82, "highest_NQR_line_MHz": 2.61}, "O4": {"Vzz_1e21_V_per_m2": 16.1, "asymmetry": 0.98, "isotope": "17O", "quadrupole_coupling_size_MHz": 9.96, "highest_NQR_line_MHz": 2.64}, "O5": {"Vzz_1e21_V_per_m2": -19.1, "asymmetry": 0.83, "isotope": "17O", "quadrupole_coupling_size_MHz": 11.8, "highest_NQR_line_MHz": 3.22}, "N1": {"Vzz_1e21_V_per_m2": -8.76, "asymmetry": 0.27, "Vzz_axis": "at 66° to its shortest bond (to N)", "isotope": "14N", "quadrupole_coupling_size_MHz": 4.33, "highest_NQR_line_MHz": 3.54}, "N2": {"Vzz_1e21_V_per_m2": -5.9, "asymmetry": 0.54, "Vzz_axis": "at 85° to its shortest bond (to C)", "isotope": "14N", "quadrupole_coupling_size_MHz": 2.92, "highest_NQR_line_MHz": 2.58}, "N3": {"Vzz_1e21_V_per_m2": 8.25, "asymmetry": 0.94, "Vzz_axis": "at 45° to its shortest bond (to N)", "isotope": "14N", "quadrupole_coupling_size_MHz": 4.08, "highest_NQR_line_MHz": 4.01}}}, "ground_state": {"method": "r²SCAN+rVV10", "program": "dft", "energy_above_hull_meV_per_atom": 297, "magnetic_order": "none"}, "notes_on_the_results": {"notes": ["By Löwdin's projections, N1's p orbital along the axis of Vzz holds 1.52 electrons, and the two across it 1.11 each on average; N2's p orbital along the axis of Vzz holds 1.46 electrons, and the two across it 1.14 each on average; N3's p orbital along the axis of Vzz holds 0.92 electrons, and the two across it 1.35 each on average. These counts move charge from anions to cations, so they compare only between sites with like neighbours, and to about 0.03 electron. In our tests such counts followed large changes of a gradient, but not always those of about 10%.", "Where the asymmetry is near 1, Vzz's sign and axis say little.", "The remaining notes are on the crystal's structure and ground state.", "Its volume ends 5% smaller than in the measured structure from which it began. The calculation leaves out thermal and zero-point expansion."]}, "run_times": {"this_property": ["r²SCAN+rVV10 single point with electric field gradients (60 atoms, 90 k-points): 26 s on 16 vCPUs (AMD EPYC).", "r²SCAN+rVV10 single point (60 atoms, 90 k-points): 40 s on 16 vCPUs (AMD EPYC).", "Together these used 18 vCPU-minutes."]}}